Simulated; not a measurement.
{"formula": "YMnO4", "space_group": "I4_1/amd", "property": "magnetic ground state among collinear orders", "method": {"name": "r²SCAN+U (U = 1.7 eV on Mn)", "program": "dft", "known_error": "On oxides and halides with a U in our tests, it told rightly whether a magnet has a net moment or is an antiferromagnet in 158 of 184, missed measured ordered moments by 0.3 μB on average, and gave an order to 10 of 11 that really have none. Its competing phases and elements may have used any of our builds. Put on one zero, their energies agreed within 0.13 meV per atom in nine of ten, but about one magnetic run in fifty ended in another state."}, "notes": ["The moments are spins alone, and a site's is that within a sphere whose radius is about 0.4 of its atom's shortest bond.", "In our tests on oxides, the gap in r²SCAN with a U missed measured ones by 0.5 eV on average, and was about as often too wide as too narrow."], "caution": "Some of these results are doubtful; see the notes after them.", "structure": {"origin_choice": 2, "cell": {"a": 7.105, "c": 6.214}, "sites": [["Y", "4a", 0, 0.75, 0.125], ["Mn", "4b", 0, 0.25, 0.375], ["O", "16h", 0, 0.069, 0.1993]], "relaxed_in": "r²SCAN+U (U = 1.7 eV on Mn)", "starting_structure": "a calculated one from the Alexandria database"}, "values": {"magnetic_order": "antiferromagnetic", "kind_of_order_is_decided_in_this_method": true, "net_moment_μB_per_formula_unit": 0.0, "site_moments_μB": {"Mn": [1.53, -1.53]}, "list_of_orders": [{"order": "the ground state's order (spins opposed in all of the Mn–Mn pairs at 3.88 Å and none at 7.11 Å)", "energy_meV_per_magnetic_atom": -6.5}, {"order": "spins opposed in 3/4 of the Mn–Mn pairs at 3.88 Å and none at 7.11 Å", "energy_meV_per_magnetic_atom": -5.1}, {"order": "spins opposed in 3/4 of the Mn–Mn pairs at 3.88 Å and half at 7.11 Å", "energy_meV_per_magnetic_atom": -4.9}, {"order": "spins opposed in half of the Mn–Mn pairs at 3.88 Å and none at 7.11 Å", "energy_meV_per_magnetic_atom": -3.6}, {"order": "parallel spins", "energy_meV_per_magnetic_atom": 0}]}, "ground_state": {"method": "r²SCAN+U", "program": "dft", "energy_above_hull_meV_per_atom": 133}, "notes_on_the_results": {"notes": ["By their coarse meshes of k-points, the list's energies can be several meV off.", "Spins are opposed in all of the Mn–Mn pairs at 3.88 Å. The spins form alternating (110) layers, 2.5 Å apart.", "This is the lowest state found from eight collinear starts. The list's distances and energies, per Mn, are from rougher runs with fewer k-points, on the structure relaxed from parallel spins. With the full k-points, and relaxed only where that promised a gain, this state lies 6.5 meV per Mn below parallel spins. Relaxing this order promised next to no gain, so its structure is the one to which the parallel start relaxed. In rougher runs, whose k-points may differ, another magnetic order lies only 1.4 meV per Mn above the one that is given, and has a gap in r²SCAN+U that is about 0.4 eV narrower. The list leaves out further states, from −3.2 up.", "The electrons with a U may settle in several states, and this is the lowest that a search found in this cell."]}}